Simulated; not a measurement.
{"formula": "Cu2HfTeSeS", "space_group": "C2/m", "property": "effective masses", "method": {"name": "r²SCAN without spin–orbit coupling or phonons, as the bare bands' conductivity masses, averaged over each edge's carriers at 300 K", "program": "The DFT code and BoltzTraP2 26.3.1"}, "notes": ["A carrier's mass is the harmonic mean over directions.", "The distance to the next band is the least at one k-point, among the states within 0.1 eV of the edge.", "Spin–orbit coupling on its heavy atoms can change the masses markedly.", "Coordinates of k are in the reciprocal axes of the conventional cell.", "The remaining notes are on the crystal's structure and ground state.", "r²SCAN puts Cu's and Ag's filled d levels too high, so such a compound's gap is typically 0.6 to 1.1 eV too narrow, and can close."], "caution": "Some of these results are doubtful; see the notes after them.", "structure": {"cell": {"a": 19.319, "b": 3.925, "c": 7.222, "beta": 99.31}, "sites": [["Cu", "4i", 0.0424, 0, 0.163], ["Cu", "4i", 0.2896, 0, 0.5751], ["Hf", "4i", 0.3616, 0, 0.9511], ["Te", "4i", 0.2512, 0, 0.2176], ["Se", "4i", 0.4174, 0, 0.6542], ["S", "4i", 0.0811, 0, 0.8711]], "relaxed_in": "r²SCAN", "starting_structure": "a calculated one from the Open Quantum Materials Database"}, "values": {"electron_mass_mₑ": 0.82, "electron_masses_by_direction_mₑ": {"along b": 0.39, "at 3° from the normal to the bc plane": 1.4, "at 3° from c": 2.6}, "electron_density_of_states_mass_mₑ": 1.2, "effective_density_of_conduction_states_at_300_K_per_cm3": 3.2e+19, "conduction_bottom_at": "zone-boundary point k = (0, 0, 0.5)", "distance_to_the_next_conduction_band_eV": 0.4, "hole_mass_mₑ": 0.29, "hole_masses_by_direction_mₑ": {"along b": 0.12, "at 4° from c": 0.6, "at 4° from the normal to the bc plane": 3.2}, "hole_density_of_states_mass_mₑ": 0.57, "effective_density_of_valence_states_at_300_K_per_cm3": 1.1e+19, "valence_top_at": "Γ", "distance_to_the_next_valence_band_eV": 0.45}, "ground_state": {"method": "r²SCAN", "program": "dft", "energy_above_hull_meV_per_atom": 60, "magnetic_order": "none"}, "notes_on_the_results": {"notes": ["The gap of these bands, 0.52 eV, is well under HSE06's with spin–orbit coupling, 0.89, so a light band's mass is probably too light."], "on_the_method": {"known_error": "These bands' gap is far from HSE06's, which our tests don't cover, and a light band's mass can then be off by a factor of two or more."}}, "run_times": {"this_property": ["r²SCAN single point with band energies, 6 runs (12 atoms, 96 k-points): from 13 s (bands at 64 k-points) to 31 s (bands at 320 k-points) on 16 vCPUs (AMD EPYC), summing to 2.4 min.", "BoltzTraP2, band interpolation and Boltzmann transport (12 atoms, 3 bands, 611 irreducible k-points): 26 s on 4 vCPUs (Intel Xeon).", "Together these used 40 vCPU-minutes."]}}